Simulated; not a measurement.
{"material": "amorphous Ge₃₈As₂₃Te₃₉", "nominal_atomic_percent": {"As": 23.0, "Ge": 38.0, "Te": 39.0}, "how_its_cells_were_made": "A learned potential (a NEP) cooled 6 melts of about 100 atoms (starting temperature 1200 K) at 0.7 K/ps, under 0.3 GPa, and another, PET-MAD, annealed them. VASP, in r²SCAN+rVV10 without spin, then relaxed each glass's atoms and volume at 0 K. The melts were cooled under a load, which was chosen to bring six trial glasses near their measured densities. So fast a quench leaves more disorder than a real glass has, and the composition may really crystallise or unmix.", "cell": "Number 5 of 6. One cell's values scatter about the glass's.", "atoms_in_the_cell": {"As": 22, "Ge": 37, "Te": 38}, "structure": {"method": "A learned potential's quench, last relaxed in r²SCAN+rVV10 by our DFT code.", "cubic_cell_side_angstrom": 14.188, "positions_angstrom": {"As": [[7.44, 7.71, 1.71], [1.28, 5.52, 13.02], [6.1, 9.41, 2.9], [10.24, 0.04, 10.84], [7.54, 5.89, 7.48], [9.97, 2.89, 4.78], [11.8, 1.47, 5.78], [0.85, 3.85, 0.67], [10.14, 11.95, 9.98], [11.06, 7.63, 9.62], [11.7, 8.57, 11.79], [4.8, 2.43, 8.14], [3.87, 13.66, 11.95], [13.28, 2.72, 11.08], [7.41, 0.11, 5.01], [0.77, 8.82, 8.11], [10.33, 10.61, 12.08], [8.05, 6.94, 11.87], [8.36, 1.93, 6.41], [5.29, 6.84, 7.08], [10.29, 1.08, 7.74], [6.54, 10.5, 13.07]], "Ge": [[2.0, 2.34, 13.29], [9.38, 10.92, 4.37], [0.99, 14.03, 4.95], [6.64, 8.06, 13.56], [7.68, 4.65, 12.76], [4.37, 9.45, 9.97], [2.61, 2.84, 2.33], [12.52, 9.2, 8.37], [12.54, 6.52, 3.07], [3.24, 0.14, 1.87], [3.43, 1.97, 6.11], [11.11, 12.42, 1.24], [11.14, 13.46, 4.62], [9.43, 8.92, 0.89], [0.89, 6.22, 2.68], [2.88, 13.09, 7.88], [8.8, 11.35, 0.27], [6.35, 9.07, 7.02], [13.52, 0.79, 1.5], [12.49, 12.15, 6.52], [4.15, 11.46, 13.25], [11.22, 5.25, 13.74], [3.24, 8.38, 0.75], [10.06, 7.39, 13.23], [6.57, 3.65, 6.84], [13.87, 3.52, 6.46], [4.42, 2.71, 13.75], [13.17, 4.96, 12.25], [12.84, 6.01, 10.04], [12.44, 0.01, 12.23], [12.85, 3.85, 8.84], [7.64, 9.09, 4.88], [6.1, 13.32, 10.75], [0.53, 7.27, 6.15], [4.86, 4.87, 0.89], [3.19, 3.97, 4.61], [6.36, 10.78, 10.59]], "Te": [[1.98, 12.76, 10.37], [4.1, 10.35, 7.46], [5.62, 0.71, 0.7], [13.36, 12.67, 2.9], [10.98, 0.78, 0.26], [2.05, 5.2, 6.88], [8.45, 6.56, 5.08], [7.31, 11.8, 2.57], [7.42, 4.4, 1.13], [8.67, 12.51, 6.48], [1.69, 2.89, 10.77], [12.67, 11.76, 9.27], [2.64, 9.64, 11.96], [0.3, 2.34, 3.56], [11.53, 9.72, 6.04], [4.02, 6.56, 2.75], [0.91, 11.54, 6.42], [1.2, 8.57, 4.02], [1.07, 6.96, 9.97], [10.27, 3.64, 8.45], [12.5, 11.55, 13.23], [4.41, 6.7, 13.12], [5.9, 0.03, 8.21], [3.29, 11.54, 1.55], [4.78, 6.85, 9.64], [1.27, 14.09, 13.93], [5.87, 3.65, 4.36], [11.51, 8.94, 2.42], [3.79, 13.93, 4.74], [11.04, 4.58, 2.08], [9.97, 3.52, 12.25], [5.67, 3.43, 11.55], [0.59, 7.59, 0.34], [8.01, 9.46, 9.03], [12.36, 6.12, 5.8], [9.04, 1.05, 3.1], [8.11, 14.13, 12.38], [1.23, 1.22, 7.45]]}}, "density": {"method": "The volume that VASP's r²SCAN+rVV10 gave after the learned potential's quench.", "known_error": "It was about 4% under the measured density in 32 chalcogenide glasses and films.", "g_per_cm3": 5.34}, "thermal_conductivity": {"method": "Calculated by the harmonic theory of Allen and Feldman, in r²SCAN+rVV10 without spin, by our plane-wave PAW DFT code. That relaxed the cell's atoms again at its volume, to 0.003 eV/Å, and found its force constants by perturbation theory, at 300 eV and Γ. They were interpolated to 4×4×4 wavevectors. The long-ranged forces of the Born charges are left out in this cell, where the filled and empty levels at that k-point, which may be a defect's, lie within 0.5 eV, and the levels there are smeared by 0.05 eV. A mode's diffusivity sums its couplings to the others by the heat flux, and we gave that sum's delta function a Gaussian's standard deviation of 0.37 meV, which is four spacings of the lower half of the modes. The modes have Bose–Einstein statistics, and the structure is frozen at every temperature. Anharmonicity, the long free paths of sound waves, any electrons' heat and a film's interfaces are left out.", "known_error": "It usually reads low, and it failed its check on changes. For about 35 chalcogenide glasses and films at room temperature, it gave a median of about 0.75 of the measured value, and 0.6 to 1.15 for eight in ten. Most bulk selenides read about 0.7, as did Ge₂Sb₂Te₅, the best-measured film, while one laboratory's films and two Te-rich glasses mostly read high. It followed the changes among bulk Ge–Ga–Se glasses, but among like tellurides it did worse than assuming none. Other temperatures are unchecked, and many such glasses soften or crystallise below 600 K.", "at_300_k_w_per_m_k": 0.178, "along_x_y_and_z_at_300_k_w_per_m_k": [0.168, 0.178, 0.188], "by_temperature_w_per_m_k": {"100 K": 0.164, "150 K": 0.172, "200 K": 0.175, "250 K": 0.177, "300 K": 0.178, "400 K": 0.179, "500 K": 0.179, "600 K": 0.18}}, "run_times": ["r²SCAN+rVV10 relaxation, perturbation theory and Allen–Feldman sums in our DFT code (97 atoms): 935 s on 16 vCPUs (AMD EPYC)."]}